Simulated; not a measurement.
{"formula": "MgNiSiO4", "space_group": "Pnma", "property": "magnetic ground state among collinear orders", "method": {"name": "r²SCAN+U (U = 2.4 eV on Ni)", "program": "dft", "known_error": "On oxides and halides with a U in our tests, it told rightly whether a magnet has a net moment or is an antiferromagnet in 158 of 184, missed measured ordered moments by 0.3 μB on average, and gave an order to 10 of 11 that really have none. Its competing phases and elements may have used any of our builds. Put on one zero, their energies agreed within 0.13 meV per atom in nine of ten, but about one magnetic run in fifty ended in another state."}, "notes": ["The moments are spins alone, and a site's is that within a sphere whose radius is about 0.4 of its atom's shortest bond.", "A label such as O1 counts that element's sites, in the structure's order.", "In our tests on oxides of divalent Mn or Ni, the gap in r²SCAN with a U was mostly too narrow, by up to 1.8 eV."], "caution": "Some of these results are doubtful; see the notes after them.", "structure": {"cell": {"a": 10.207, "b": 5.944, "c": 4.739}, "sites": [["Mg", "4c", 0.2246, 0.25, 0.4883], ["Ni", "4a", 0, 0, 0], ["Si", "4c", 0.407, 0.25, 0.9243], ["O", "4c", 0.0551, 0.25, 0.7188], ["O", "4c", 0.4065, 0.25, 0.266], ["O", "8d", 0.1627, 0.5319, 0.2754]], "relaxed_in": "r²SCAN+U (U = 2.4 eV on Ni)", "starting_structure": "a calculated one from the Open Quantum Materials Database"}, "values": {"magnetic_order": "antiferromagnetic", "kind_of_order_is_decided_in_this_method": true, "net_moment_μB_per_formula_unit": 0.0, "site_moments_μB": {"Ni": [1.7, -1.7], "O1": [0.07, -0.07], "O2": [0.06, -0.06], "O3": [0.04, -0.04]}, "list_of_orders": [{"order": "the ground state's order (spins opposed in none of the Ni–Ni pairs at 2.97 Å, all at 4.74 Å, all at 5.59 Å and half at 5.63 Å)", "energy_meV_per_magnetic_atom": -1.0}, {"order": "parallel spins", "energy_meV_per_magnetic_atom": 0}, {"order": "spins opposed in none of the Ni–Ni pairs at 2.97 Å, none at 4.74 Å, none at 5.59 Å and half at 5.63 Å", "energy_meV_per_magnetic_atom": 0.1}, {"order": "spins opposed in none of the Ni–Ni pairs at 2.97 Å, none at 4.74 Å, none at 5.59 Å and all at 5.63 Å", "energy_meV_per_magnetic_atom": 0.1}, {"order": "spins opposed in all of the Ni–Ni pairs at 2.97 Å, none at 4.74 Å, all at 5.59 Å and none at 5.63 Å", "energy_meV_per_magnetic_atom": 3.1}]}, "ground_state": {"method": "r²SCAN+U", "program": "dft", "energy_above_hull_meV_per_atom": 0}, "notes_on_the_results": {"notes": ["By their coarse meshes of k-points, the list's energies can be several meV off.", "Spins are parallel out to 2.97 Å, and opposed in all of the Ni–Ni pairs at 4.74 Å and in all at 5.59 Å. The spins form (001) layers 2.4 Å apart, two up and two down.", "This is the lowest state found from 16 collinear starts. The list's distances and energies, per Ni, are from rougher runs with fewer k-points, on the structure relaxed from parallel spins. With the full k-points, and relaxed only where that promised a gain, this state lies 1.0 meV per Ni below parallel spins. Relaxing this order promised next to no gain, so its structure is the one to which the parallel start relaxed. The list leaves out further states, from +1.3 up."]}}